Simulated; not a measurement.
{"formula": "Ba3Fe3TaSi2O14", "space_group": "P321", "property": "phonon spectrum", "method": {"name": "harmonic phonons by finite displacements in r²SCAN+U", "program": "The DFT code for the forces and phonopy 4.13 for the interpolation, with our own scripts for the force constants and sums", "known_error": "In our tests of r²SCAN on magnetic insulators, mostly with a U, the highest optical frequency at Γ, without any longitudinal shift, was typically 1% from the measured one and at worst 35% (17 crystals), and the entropy, which lacks the spins' part, up to 22% too low (4)."}, "notes": ["The force constants are from frozen waves at 6 distinct wavevectors, on a superlattice that is at least 10 Å across. One 10.5 Å across wasn't run, since it might have passed our limits on one calculation's memory, time or number of runs.", "Its magnetic state has less symmetry than its space group, as has any distortion that comes with it, which can split modes, and where it makes two kinds of one named point, the softer is listed.", "The LO–TO splitting is from Born charges and ε∞ found by perturbation theory with PBEsol+U, on the crystal as relaxed in PBEsol+U, with a U of 3.5 eV on Fe, so the longitudinal modes and the highest frequency are less sure than the rest.", "The optical frequencies at Γ are without the shift of the longitudinal modes.", "The sums over the modes are given whether or not the crystal survives to each temperature, and leave out anharmonicity, thermal expansion and the spins' part.", "The forces are those of its calculated ferrimagnetic order at 0 K.", "An instability between the calculated wavevectors could be missed, as could a weak one to a uniform strain.", "The Debye temperature is that of a Debye spectrum with the same mean frequency, and can lie far from the usual one, which rests on the sound waves.", "The dispersion's lines are in the reciprocal axes of the conventional cell, and run from Γ up to the wave that doubles the primitive cell. A point with * is interpolated, which is least sure for the lowest branches, and can make a real mode imaginary. At ζ = 0 the longitudinal modes have their shift for that direction. The moments make some equivalent directions unlike. Each line is only one of those, and its indices don't say which.", "The values leave out spin–orbit coupling.", "The remaining notes are on the crystal's structure and ground state.", "In our tests on oxides, the gap in r²SCAN with a U missed measured ones by 0.5 eV on average, and was about as often too wide as too narrow.", "r²SCAN+U can choose the wrong magnetic order, or give one to a crystal that really has none."], "caution": "The crystal's structure or ground state is in some doubt; see the notes after the results.", "values": {"has_imaginary_modes": false, "highest_frequency_cm-1": 1017, "optical_frequencies_at_gamma_cm-1": [67, 80, 81, 81, 91, 91, 97, 97, 98, 121, 125, 125, 128, 128, 138, 177, 177, 181, 185, 185, 191, 215, 218, 224, 224, 242, 242, 244, 271, 282, 282, 292, 292, 316, 316, 327, 407, 408, 421, 422, 444, 445, 478, 479, 479, 504, 521, 521, 542, 562, 562, 565, 569, 629, 630, 636, 638, 800, 844, 844, 876, 883, 906, 908, 976, 988], "highest_longitudinal_frequency_at_gamma_cm-1": 1005, "frequencies_at_zone_boundary_cm-1": {"M": [47, 50, 50, 65, 67, 77, 86, 86, 87, 97, 106, 111, 112, 123, 128, 132, 133, 154, 157, 174, 178, 184, 193, 196, 206, 210, 221, 233, 243, 252, 257, 260, 286, 292, 293, 294, 308, 312, 336, 410, 414, 417, 439, 444, 454, 484, 497, 503, 503, 525, 538, 543, 548, 550, 566, 567, 630, 630, 644, 672, 799, 843, 878, 879, 882, 901, 946, 980, 984], "L": [51, 64, 73, 75, 85, 86, 91, 94, 95, 100, 103, 112, 120, 124, 126, 131, 137, 145, 158, 164, 170, 174, 187, 189, 196, 202, 209, 211, 214, 231, 250, 263, 281, 290, 300, 312, 316, 325, 338, 414, 416, 428, 431, 445, 447, 460, 479, 484, 520, 525, 527, 528, 531, 566, 575, 601, 602, 628, 670, 682, 817, 845, 864, 874, 883, 894, 912, 998, 1005], "A": [70, 70, 72, 73, 85, 89, 89, 89, 104, 106, 112, 112, 117, 117, 124, 125, 130, 157, 158, 159, 159, 171, 180, 195, 196, 197, 207, 207, 216, 222, 261, 268, 286, 286, 309, 309, 319, 320, 338, 407, 407, 425, 426, 454, 462, 462, 476, 477, 511, 524, 525, 535, 536, 549, 592, 600, 600, 664, 665, 677, 819, 844, 844, 876, 883, 901, 902, 995, 1017]}, "dispersion_cm-1": {"(ζ, 0, 0)": {"ζ = 0": [0, 0, 0, 67, 81, 81, 81, 91, 92, 97, 97, 100, 121, 125, 127, 128, 136, 138, 177, 181, 185, 185, 191, 199, 215, 218, 224, 226, 242, 243, 244, 271, 282, 292, 292, 293, 316, 322, 327, 407, 419, 422, 443, 445, 451, 478, 479, 504, 505, 521, 522, 542, 562, 564, 565, 569, 629, 630, 638, 673, 800, 844, 872, 876, 883, 907, 940, 976, 988], "ζ = 1/4*": [29, 33, 49, 63, 75, 78, 82, 88, 90, 91, 102, 104, 118, 122, 128, 135, 137, 141, 172, 176, 179, 188, 191, 205, 208, 212, 218, 231, 238, 246, 251, 269, 286, 292, 293, 297, 307, 315, 334, 409, 417, 419, 441, 443, 452, 481, 486, 502, 506, 523, 528, 542, 556, 559, 566, 568, 630, 630, 641, 672, 800, 844, 875, 877, 882, 905, 942, 978, 986], "ζ = 1/2": [47, 50, 50, 66, 67, 77, 86, 87, 87, 97, 106, 111, 112, 123, 127, 132, 133, 154, 157, 174, 178, 185, 193, 196, 206, 210, 221, 233, 243, 252, 257, 261, 286, 292, 293, 294, 308, 313, 336, 410, 414, 418, 439, 444, 454, 484, 497, 503, 504, 525, 538, 543, 548, 550, 566, 567, 630, 630, 645, 670, 799, 843, 878, 878, 881, 902, 945, 980, 984]}, "(ζ, ζ, 0)": {"ζ = 0": [0, 0, 0, 67, 80, 81, 82, 91, 92, 97, 97, 101, 121, 125, 127, 128, 136, 138, 177, 181, 185, 185, 191, 199, 215, 218, 224, 226, 242, 244, 244, 271, 282, 292, 292, 293, 316, 322, 327, 407, 419, 422, 443, 445, 451, 478, 479, 504, 505, 521, 522, 542, 562, 564, 565, 569, 629, 630, 638, 673, 800, 844, 872, 876, 883, 908, 939, 976, 988], "ζ = 1/3*": [39, 39, 48, 71, 72, 73, 87, 91, 91, 105, 105, 116, 119, 122, 123, 133, 140, 140, 141, 178, 178, 185, 187, 187, 218, 218, 227, 237, 237, 251, 260, 260, 278, 289, 292, 292, 312, 313, 337, 413, 413, 415, 442, 443, 451, 485, 503, 504, 504, 525, 543, 543, 544, 545, 567, 567, 630, 630, 656, 658, 799, 841, 878, 878, 894, 895, 944, 982, 982], "ζ = 1/2": [47, 50, 50, 65, 67, 77, 86, 86, 87, 97, 106, 111, 112, 123, 128, 132, 133, 154, 157, 174, 178, 184, 193, 196, 206, 210, 221, 233, 243, 252, 257, 260, 286, 292, 293, 294, 308, 312, 336, 410, 414, 417, 439, 444, 454, 484, 497, 503, 503, 525, 538, 543, 548, 550, 566, 567, 630, 630, 644, 672, 799, 843, 878, 879, 882, 901, 946, 980, 984]}, "(0, 0, ζ)": {"ζ = 0": [0, 0, 0, 72, 80, 81, 86, 91, 91, 97, 97, 98, 122, 125, 125, 128, 128, 147, 177, 177, 181, 185, 185, 191, 218, 224, 224, 231, 242, 244, 263, 282, 282, 288, 292, 292, 316, 316, 327, 407, 408, 421, 422, 445, 445, 479, 479, 479, 504, 521, 521, 562, 562, 564, 569, 629, 630, 636, 638, 685, 800, 844, 844, 877, 883, 906, 908, 988, 1005], "ζ = 1/4*": [46, 47, 77, 79, 80, 86, 88, 92, 92, 97, 98, 105, 115, 118, 126, 129, 132, 149, 157, 166, 173, 183, 189, 194, 199, 214, 216, 220, 224, 229, 264, 276, 285, 289, 296, 311, 312, 324, 333, 402, 417, 422, 424, 445, 461, 465, 472, 480, 509, 521, 524, 546, 551, 553, 586, 604, 612, 652, 663, 680, 810, 843, 845, 877, 883, 903, 905, 992, 1011], "ζ = 1/2": [70, 70, 72, 73, 85, 89, 89, 89, 104, 106, 112, 112, 117, 117, 124, 125, 130, 157, 158, 159, 159, 171, 180, 195, 196, 197, 207, 207, 216, 222, 261, 268, 286, 286, 309, 309, 319, 320, 338, 407, 407, 425, 426, 454, 462, 462, 476, 477, 511, 524, 525, 535, 536, 549, 592, 600, 600, 664, 665, 677, 819, 844, 844, 876, 883, 901, 902, 995, 1017]}}, "density_of_states": {"bin_width_cm-1": 100, "percent_of_modes": [14, 21, 15, 6, 13, 11, 6, 0, 8, 4, 1]}, "mean_frequency_cm-1": 375, "mean_frequency_by_element_cm-1": {"Ba": 101, "Fe": 270, "Ta": 161, "Si": 577, "O": 442}, "debye_temperature_of_the_mean_frequency_K": 719, "widest_gap_cm-1": 111, "branch_groups": [{"branches": 39, "range_cm-1": [0, 340], "kinetic_energy_percent": {"O": 47, "Ba": 23, "Fe": 18}}, {"branches": 21, "range_cm-1": [402, 688], "kinetic_energy_percent": {"O": 81}}, {"branches": 1, "range_cm-1": [799, 819], "kinetic_energy_percent": {"O": 94}}, {"branches": 6, "range_cm-1": [841, 946], "kinetic_energy_percent": {"O": 76, "Si": 23}}, {"branches": 2, "range_cm-1": [976, 1017], "kinetic_energy_percent": {"O": 55, "Si": 45}}], "zero_point_energy_meV_per_atom": 69.7, "vibrational_free_energy_meV_per_atom": {"50 K": 69, "100 K": 67, "200 K": 56, "298 K": 37, "600 K": -55, "1000 K": -232}, "vibrational_entropy_J_per_K_mol_atoms": {"50 K": 2.1, "100 K": 6.5, "200 K": 14.8, "298 K": 21.5, "600 K": 36.2, "1000 K": 48.2}, "isochoric_heat_capacity_J_per_K_mol_atoms": {"50 K": 4.1, "100 K": 9.0, "200 K": 15.1, "298 K": 18.6, "600 K": 22.7, "1000 K": 24.1}, "isochoric_specific_heat_at_298_K_J_per_g_K": 0.41, "mean_on_site_force_constant_N_per_m": {"Ba": 100, "Fe": 328, "Ta": 443, "Si": 712, "O": 245}, "rms_displacement_along_one_axis_at_298_K_Å": {"Ba": 0.089, "Fe": 0.079, "Ta": 0.077, "Si": 0.076, "O": 0.106}, "rms_displacement_along_one_axis_at_0_K_Å": {"Ba": 0.037, "Fe": 0.041, "Ta": 0.031, "Si": 0.043, "O": 0.061}, "rms_displacement_by_axis_at_298_K_Å": {"Ba": {"c": 0.09, "perpendicular to c": 0.089}, "Fe": {"c": 0.076, "perpendicular to c": 0.081}, "Ta": {"c": 0.069, "perpendicular to c": 0.081}, "Si": {"c": 0.075, "perpendicular to c": 0.077}, "O": {"c": 0.1, "perpendicular to c": 0.108}}}, "structure": {"cell": {"a": 8.58, "c": 5.248}, "sites": [["Ba", "3e", 0.4321, 0, 0], ["Fe", "3f", 0.7477, 0, 0.5], ["Ta", "1a", 0, 0, 0], ["Si", "2d", "1/3", "2/3", 0.5231], ["O", "2d", "1/3", "2/3", 0.2187], ["O", "6g", 0.101, 0.2158, 0.2233], ["O", "6g", 0.177, 0.7017, 0.6473]], "relaxed_in": "r²SCAN+U (U = 2.5 eV on Fe)", "starting_structure": "a calculated one from the Materials Project"}, "ground_state": {"method": "r²SCAN+U", "program": "dft", "energy_above_hull_meV_per_atom": 0, "magnetic_order": "ferrimagnetic", "kind_of_order_is_decided_in_this_method": false}, "notes_on_the_results": {"notes": ["The zone's boundary is listed only where a wave doubles the cell. The softest mode there has 40% of its kinetic energy on Ta, 36% on O, 12% on Ba and 11% on Fe. O moves furthest.", "The remaining notes are on the crystal's structure and ground state.", "The magnetic order is undecided, since most of the net moment is that of Fe spins, alone or in chains or layers, on which the other spins' couplings largely cancel, and no order was obtained that differs only in that these alternate.", "A non-collinear magnetic order, of which none was calculated, is likely to be lower."]}, "run_times": {"this_property": ["r²SCAN+U single point, 317 runs (spin-polarised): from 21 s (23 atoms, 64 k-points) to 5.0 min (46 atoms, 32 k-points) on 16 vCPUs (AMD EPYC), summing to 5.2 h.", "PBEsol+U single point (23 atoms, 36 k-points, spin-polarised): 39 s on 4 vCPUs (AMD EPYC).", "PBEsol+U single point (23 atoms, 120 k-points, spin-polarised): 29 s on 16 vCPUs (AMD EPYC).", "PBEsol+U relaxation (23 atoms, 36 k-points, spin-polarised, 8 steps): 29 s on 16 vCPUs (AMD EPYC).", "PBEsol+U single point with band energies, 3 runs (23 atoms, 120 k-points, spin-polarised): from 29 s (bands at 15 k-points) to 59 s (bands at 79 k-points) on 16 vCPUs (AMD EPYC), summing to 2.0 min.", "PBEsol+U DFPT permittivity and Born charges with their ground state (23 atoms, 48 k-points, 360-point k-mesh for the field's response in a reduced basis, spin-polarised): 10 min on 32 vCPUs (AMD EPYC).", "phonopy, phonon spectrum and thermal properties from given force constants (23 atoms): 31 s on 4 vCPUs (Intel Xeon).", "phonopy, phonon density of states from given force constants (23 atoms): 11 s on 4 vCPUs (Intel Xeon).", "phonopy, phonon dispersion from given force constants (23 atoms): 2 s on 4 vCPUs (Intel Xeon).", "Together these used 89 vCPU-hours."]}}